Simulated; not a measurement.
{"formula": "Cs3HF2", "space_group": "I4/mmm", "property": "orbital make-up of the electronic states", "method": {"name": "r²SCAN+rVV10, with Löwdin's projections of the states", "program": "our DFT code", "known_error": "In our tests on 61 crystals, our DFT code and VASP agreed within 0.05 eV on a centre and 1 point on a share nine times in ten, but another choice of orbitals often changes a share by 10 to 60% of itself, and typically moves a centre by 0.1 eV, or by 0.3 for an early metal's d and 0.7 for a metal's p."}, "notes": ["Our DFT code projects the states on free atoms' orbitals, made orthogonal by Löwdin's method, and our own script averages over energy, so counts and shares are approximate.", "A shell's centre is the mean energy of the middle 80% of its filled states, over all its element's atoms, and its marks are the means around their 10% and 90% points. Its count includes its share of the bonds, so a formally empty shell has one too.", "What a shell has below the lowest energy that is counted, as in the 2s bands of N, O and F, is left out, so its count can be short.", "Energies are from the valence-band top, and states are counted down to −12 eV, or −17 for Cs 5p. A shell may have gaps between its marks, so its centre is a mean and needn't be a level. Weight in a distant band can pull a mark far out, and the centre too.", "The shares of the highest filled and the lowest empty state are means over any states that are degenerate with them. Those within 0.3 eV can differ, since a flatter band nearby can outweigh that state.", "The empty d shell of Cs isn't projected on, so the other atoms' shares take in part of that weight.", "These states are calculated without spin–orbit coupling, which would split Cs 5p.", "The remaining notes are on the crystal's structure and ground state.", "The gap in r²SCAN+rVV10 is typically 20 to 30% too narrow, by our tests."], "caution": "Some of these results are doubtful; see the notes after them.", "values": {"filled_shells": {"Cs 5p": {"electrons_per_atom": 5.9, "centre_eV": -8.34, "lower_mark_eV": -8.9, "upper_mark_eV": -7.8}, "H 1s": {"electrons_per_atom": 1.6, "centre_eV": -0.63, "lower_mark_eV": -2.0, "upper_mark_eV": -0.2}, "F 2p": {"electrons_per_atom": 5.8, "centre_eV": -3.45, "lower_mark_eV": -3.9, "upper_mark_eV": -3.2}}, "shares_within_0.3_eV_of_the_valence_band_top_percent": {"H 1s": 82, "the rest": 18}, "shares_within_0.3_eV_of_the_conduction_band_bottom_percent": {"F 2p": 1, "H 1s": 1, "the rest": 99}, "shares_of_the_highest_filled_state_percent": {"H 1s": 84, "the rest": 15}, "shares_of_the_lowest_empty_state_percent": {"the rest": 100}}, "structure": {"cell": {"a": 4.259, "c": 18.085}, "sites": [["Cs", "2a", 0, 0, 0], ["Cs", "4e", 0, 0, 0.3305], ["H", "2b", 0, 0, 0.5], ["F", "4e", 0, 0, 0.1666]], "relaxed_in": "r²SCAN+rVV10", "starting_structure": "a calculated one, made by putting other elements into a structure from the Materials Project or the Crystallography Open Database and relaxing it with the learned potential PET-OMat"}, "ground_state": {"method": "r²SCAN+rVV10", "program": "our DFT code", "energy_above_hull_meV_per_atom": 9, "magnetic_order": "none"}, "notes_on_the_results": {"notes": ["The highest energy at which Cs 5p holds most of the states is −7.82 eV, and the next band begins 4.05 eV above that.", "The rest of the states lies in shells that aren't named, such as most elements' outer s, or in no orbital, as between the atoms. At the conduction-band bottom it is so large that the named shells are a poor description. Most metals' empty p shells aren't projected on, so their neighbours' counts and shares take in part of that weight."]}, "run_times": {"this_property": ["Our DFT code, r²SCAN+rVV10 single point with density of states (6 atoms, 6×6×6 k-mesh, 14×14×14 k-mesh for the density of states): 16 s on 16 vCPUs (Intel Xeon)."]}}